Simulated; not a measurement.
{"formula": "SrGd2PdO5", "space_group": "P4/mbm", "property": "electric field gradients and quadrupole couplings", "method": {"name": "r²SCAN", "program": "dft", "known_error": "In our tests on 74 crystals, none a known magnet or with a U, 83 quadrupole couplings lay typically 10% from the measured ones, but small ones can be far off, and in four salts with nearly degenerate d orbitals Fe's Mössbauer splittings were mostly 1.6 to 3 times too large."}, "notes": ["The gradients are for atoms at rest. Vzz is the tensor's principal value of largest size. A coupling is the size of eQVzz/h, for the isotope's tabulated quadrupole moment Q (Stone, IAEA, INDC(NDS)-0833, 2021). A site's number counts its element's sites in the structure's order.", "Spin–orbit coupling is left out, which can move the gradients at and beside Gd. In our tests it moved some heavy elements' by next to nothing, and Bi's in Bi₂Se₃ by over half.", "The gradient at Gd is less sure than the known error says: in our tests on three metals, Gd's was 0.4 to 1.6 times the measured one.", "The gradients are those of the magnetic state, whose order, uneven filling of the orbitals or slight distortion can give a site a gradient or an asymmetry that the structure's symmetry forbids. Where it makes a site's atoms differ, the largest is given. An NQR line leaves out the hyperfine field of that order, which would split it.", "The remaining notes are on the crystal's structure and ground state.", "The gap in r²SCAN is typically 20 to 30% too narrow, by our tests.", "r²SCAN can choose the wrong magnetic order, or give one to a crystal that really has none."], "structure": {"cell": {"a": 6.542, "c": 5.816}, "sites": [["Sr", "2a", 0, 0, 0], ["Gd", "4h", 0.1727, 0.6727, 0.5], ["Pd", "2d", 0, 0.5, 0], ["O", "2b", 0, 0, 0.5], ["O", "8k", 0.3547, 0.8547, 0.2501]], "relaxed_in": "r²SCAN", "starting_structure": "a guess, made by putting other elements into a known structure and scaling its cell"}, "values": {"sites": {"Sr": {"Vzz_1e21_V_per_m2": -2.76, "asymmetry": 0.0, "isotope": "87Sr", "quadrupole_coupling_size_MHz": 20.4, "highest_NQR_line_MHz": 3.39}, "Gd": {"Vzz_1e21_V_per_m2": 8.34, "asymmetry": 0.6, "isotope": "155Gd", "quadrupole_coupling_size_MHz": 256, "highest_NQR_line_MHz": 135}, "Pd": {"Vzz_1e21_V_per_m2": null}, "O1": {"Vzz_1e21_V_per_m2": -0.136, "asymmetry": 0.0, "Vzz_axis": "along c", "isotope": "17O", "quadrupole_coupling_size_MHz": 0.084, "highest_NQR_line_MHz": 0.025}, "O2": {"Vzz_1e21_V_per_m2": 6.85, "asymmetry": 0.1, "Vzz_axis": "towards a neighbouring Pd", "isotope": "17O", "quadrupole_coupling_size_MHz": 4.24, "highest_NQR_line_MHz": 1.27}}}, "ground_state": {"method": "r²SCAN", "program": "dft", "energy_above_hull_meV_per_atom": 39, "magnetic_order": "antiferromagnetic"}, "notes_on_the_results": {"notes": ["In 10²¹ V/m², Vzz comes out as +3.03 (asymmetry 0.39) at Pd. That isn't given as a value, since it's what is left of large parts that cancel, on which our codes have disagreed.", "By Löwdin's projections, O1's p orbital along the axis of Vzz holds 1.69 electrons, and the two across it 1.65 each on average; O2's p orbital along the axis of Vzz holds 1.53 electrons, and the two across it 1.72 each on average. These counts move charge from anions to cations, so they compare only between sites with like neighbours, and to about 0.03 electron. In our tests an imbalance of under 0.2 electron followed the gradient poorly."]}, "run_times": {"this_property": ["r²SCAN single point with electric field gradients (18 atoms, 144 k-points, spin-polarised): 33 s on 16 vCPUs (Intel Xeon).", "r²SCAN single point (18 atoms, 144 k-points, spin-polarised): 77 s on 16 vCPUs (Intel Xeon).", "Together these used 29 vCPU-minutes."]}}